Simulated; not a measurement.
{"formula": "K2NaBP2", "space_group": "C2/m", "property": "band gap under pressure", "method": {"name": "r²SCAN+rVV10, from cells of slightly less and more volume with the shape and atoms relaxed, at 0 K", "program": "dft", "known_error": "In our tests of r²SCAN on nine mostly stiff crystals without moments, the gap's dE/d ln V was on average 1.0 eV from the measured one and its dE/dP 7 meV per GPa, though a soft crystal's error per GPa can be many times that."}, "notes": ["The remaining notes are on the crystal's structure and ground state.", "The gap in r²SCAN+rVV10 is typically 20 to 30% too narrow, by our tests."], "caution": "Some of these results are doubtful; see the notes after them.", "structure": {"cell": {"a": 12.406, "b": 4.959, "c": 12.019, "beta": 120.44}, "sites": [["K", "4i", 0.3234, 0, 0.4086], ["K", "4i", 0.4844, 0, 0.8227], ["Na", "4i", 0.2022, 0, 0.8669], ["B", "2a", 0, 0, 0], ["B", "2c", 0, 0, 0.5], ["P", "4i", 0.0323, 0, 0.3722], ["P", "4i", 0.1654, 0, 0.0896]], "relaxed_in": "r²SCAN+rVV10", "starting_structure": "a measured one from the Crystallography Open Database"}, "values": {"gap_slope_with_pressure_meV_per_GPa": 18.5, "gap_slope_with_log_volume_eV": -0.42, "least_direct_gap_slope_with_log_volume_eV": -0.88, "hydrostatic_bulk_modulus_GPa": 22.9}, "ground_state": {"method": "r²SCAN+rVV10", "program": "dft", "energy_above_hull_meV_per_atom": 0, "band_gap_eV": 2.11, "magnetic_order": "none"}, "notes_on_the_results": {"notes": ["With 2% less and more volume (steps of 0.02 in ln V), and the shape and atoms relaxed, the pressure changes by +0.48 and −0.44 GPa, which is a bulk modulus of 22.9 GPa. Each 1% of volume changes a by 0.51%, b by 0.25% and c by 0.30%, and the angles too.", "The r²SCAN+rVV10 gap changes by +9 meV when squeezed and by −8 meV when stretched, so dE/d ln V is −0.42 eV and dE/dP is 18.5 meV per GPa.", "The least direct gap changes by +18 meV when squeezed and by −18 meV when stretched, so its dE/d ln V is −0.88 eV and its dE/dP is 38.5 meV per GPa.", "A slope of under 1 eV in the volume is within the method's error, so even its sign is unsure."]}, "run_times": {"this_property": ["r²SCAN+rVV10 relaxation in a fixed cell, 9 runs (12 atoms, 144 k-points): from 10 s (2 steps) to 17 s (4 steps) on 16 vCPUs (AMD EPYC), summing to 2.1 min.", "r²SCAN+rVV10 single point with band energies, 3 runs (12 atoms, 30 k-points, bands at 52 k-points): 7 to 10 s each on 16 vCPUs (AMD EPYC), summing to 25 s.", "Together these used 40 vCPU-minutes."]}}